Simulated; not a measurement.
{"formula": "NaBS2O8", "space_group": "P2/c", "property": "point defect", "of": {"defect": "interstitial B"}, "method": {"name": "r²SCAN supercell at one k-point, searched from several starting structures in PBEsol, corrected for its size, and set against HSE06's band edges", "program": "VASP 6.6.1, with our DFT code for the band edges and the permittivity, and pydefect 0.10.1 for the correction"}, "notes": ["Charges from +3 to −3 were calculated, in a supercell of 96 atoms whose images lie 11.0 Å apart. There, at one mean-value k-point, away from Γ, VASP relaxed 14 defect structures with PBEsol, and then, with r²SCAN, the best at each charge that the defect held. A relaxation stops, often at its first step in the second functional, once it is predicted to gain under 4 meV more in the first or 8 meV in the second, and that gain is counted. One that runs out of steps may have up to 50 meV left. The size correction (after Kumagai and Oba) uses a static permittivity of 3.4 to 5.9 by axis.", "Each charge's spin was chosen at a k-point that splits degenerate levels, and in PBEsol unless another came close there, so a higher one may be the true one. Only its likeliest places were calculated, so a lower one may have been missed. Only the nearest neighbours are listed, so longer bonds may be left out.", "The remaining notes are on the crystal's structure and ground state.", "The gap in r²SCAN is typically 20 to 30% too narrow, by our tests."], "caution": "Some of these results are doubtful; see the notes after them.", "values": {"stable_charges": null, "transition_levels": null, "formation_energy_with_fermi_level_at_valence_band_top_eV": null, "formation_energy_with_fermi_level_in_mid_gap_eV": null}, "structure": {"cell": {"a": 5.513, "b": 7.535, "c": 7.77, "beta": 108.78}, "sites": [["Na", "2e", 0, 0.066, 0.25], ["B", "2f", 0.5, 0.5457, 0.25], ["S", "4g", 0.3685, 0.2746, 0.0051], ["O", "4g", 0.1628, 0.1535, 0.9927], ["O", "4g", 0.3224, 0.4422, 0.1038], ["O", "4g", 0.3257, 0.3406, 0.8111], ["O", "4g", 0.3747, 0.2121, 0.4131]], "relaxed_in": "r²SCAN", "starting_structure": "a calculated one from the Materials Project"}, "ground_state": {"method": "r²SCAN", "program": "our DFT code", "energy_above_hull_meV_per_atom": 0, "magnetic_order": "none"}, "notes_on_the_results": {"notes": ["The band edges are HSE06's, by our DFT code, 8.2 eV apart. Aligned by the mean electrostatic potential, HSE06's valence-band top lies 0.87 eV below r²SCAN's, and its conduction-band bottom 0.36 eV above r²SCAN's, whose gap is 7.01 eV with the supercell's settings. Unless it is said below, a deep level stays put while those edges move, so its depth changes by that edge's shift.", "The defect's levels aren't settled, since at a charge of −2 the whole cell rearranged. Started from the same rearrangement, the perfect supercell gains nothing that matters in PBEsol, so the rearrangement is the defect's own, and reaches too far for this cell.", "The study goes on without counting those runs of the defect, so none of the numbers below is settled. That leaves no calculated state at a charge of −2, though one there may be stable. It may lie far lower, so any formation energy below may be far too high, and any charge beyond those that were calculated is a guess. As the Fermi level rises through the gap, the defect's charge goes from +3 to +2, then 0, then −1, then −3. (+3/+2) lies 2.85 eV above the valence-band top and 5.39 eV below the conduction-band bottom. (+2/0) lies 2.92 eV above the valence-band top and 5.33 eV below the conduction-band bottom. It takes more than one electron at once (negative U), and there the charge +1 lies 1.16 eV higher. (0/−1) lies 4.92 eV above the valence-band top and 3.32 eV below the conduction-band bottom. (−1/−3) isn't settled: at a charge of −2, a state that holds its hole may be missing. Whatever that state's energy, the charges −1 and −3 cross 6.41 eV above the valence-band top and 1.83 eV below the conduction-band bottom. The charge of −1 may not be stable at all, since the state at a charge of −2 may lie lower.", "At a charge of +3, it has 4 O at 1.44 to 1.54 Å, and 3 O atoms have moved 2.0 to 2.1 Å towards it. At a charge of +2, with one unpaired electron and 90% of the atoms' spin on two O and one S, it has 4 O at 1.38 to 1.58 Å, and 2 O atoms have moved 2.0 to 2.4 Å off their sites. At a charge of 0, with one unpaired electron and 51% of the atoms' spin on one B, it has 1 O at 1.22 Å, and one O atom has moved 1.4 Å off its site. At a charge of −1, it has 1 O at 1.23 Å, and one O atom has moved 1.9 Å off its site. At a charge of −3, it has 1 O at 1.35 Å, and one Na atom has moved 1.6 Å off its site.", "Formation energy, not settled: 6.44 eV with the Fermi level in mid-gap (−2.25 eV at the valence-band top and −0.54 eV at the conduction-band bottom), under the conditions of growth that favour the defect most, with a chemical potential, counted from the element at 0 K, of −3.76 eV for B, in equilibrium with elemental S, solid Na₂S₂O₇ from the Materials Project and solid B₂O₃ from the Materials Project. Under the conditions that favour it least, it costs 1.52 eV more. Where the energy is below zero, the defect would form until it had moved the Fermi level.", "At a charge of −1 the defect can capture a hole from the valence-band top, which frees 4.92 eV. Its luminescence isn't settled, since its levels aren't, so these numbers are only for information. The atoms then move, by 11.3 amu^½ Å in mass-weighted distance, and give 1.63 eV to phonons, so the emission peaks at 3.29 eV. Of that relaxation, 0.41 eV is the correction for the cell's size, mostly for the ions' polarisation beyond it. The motion and its forces are only those within the cell. By the forces that set off that motion, the phonons' mean energy is 68 meV, and so the Huang–Rhys factor is 24. That makes the band 0.78 eV wide at half its height in the cold, and 0.84 eV at 300 K. The two states' parabolas cross 1.7 eV up, which is the classical barrier to capture without light. Any error in HSE06's gap passes into these energies.", "At a charge of −2 at least one starting structure didn't settle, or rearranged the whole cell, and is left out.", "These further numbers aren't settled. A state at a charge of −2 isn't counted, since the whole cell rearranged. If it is counted, then by r²SCAN's own states, at +3, +2, +1, 0, −1, −2 and −3, (−1/−2) lies 2.54 eV below the conduction-band bottom, and (−2/−3) lies 1.11 eV below the conduction-band bottom."], "on_the_method": {"known_error": "This sort of defect wasn't checked systematically, but donors' levels deeper than 0.1 eV were 0.4 eV from measured ones on average, and anion vacancies' 0.6 eV; formation energies were 0.5 eV off for Schottky and Frenkel pairs, nearly all in halides, and a like calculation of neutral oxygen vacancies was 0.8 eV off."}}, "run_times": {"this_property": ["Our DFT code, r²SCAN single point (24 atoms, 36 k-points): 21 s on 4 vCPUs (Intel Xeon).", "Our DFT code, HSE06 single point (24 atoms, 20 k-points): 26 s on 16 vCPUs (AMD EPYC).", "Our DFT code, r²SCAN single point with band energies (24 atoms, 72 k-points, bands at 4 k-points): 4 s on 16 vCPUs (AMD EPYC).", "Our DFT code, r²SCAN DFPT Γ-point phonons, permittivity and Born charges with their ground state (24 atoms, 36 k-points, further k-points of its own for the field's response): 44 s on 16 vCPUs (AMD EPYC).", "pydefect, finite-size charge corrections, 21 runs: 2 to 4 s each on 4 vCPUs (Intel Xeon), summing to 56 s.", "Its runs, timed or not, include those on the perfect crystal, and any on an element, but not those behind its hull of competing phases."]}}